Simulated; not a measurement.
{"formula": "B2AsP", "space_group": "P-4m2", "property": "surface energy and band edges", "of": {"face": "(0 0 1)", "termination": "half a plane of As, with B at 1.22 Å beneath it as cut"}, "method": {"name": "r²SCAN on a slab, with HSE06 for the band edges that are marked so", "program": "dft", "known_error": "In our tests on ten faces, ionisation energies were on average 0.4 eV off in HSE06 and 0.8 in r²SCAN, and up to 1.1 and 1.7 too low (MgO), and seven faces' affinities 0.3 and 0.4 eV off on average, and up to 0.9 and 1.2; the surface energy is untested."}, "notes": ["The band edges given are the crystal's own.", "Broken B–As bonds may be left dangling, and a face that rebonds can have a far lower energy and other band edges.", "The surface stress is rough: in our test on one face of a metal, it went from 0.8 to 1.9 N/m with the mesh and the thickness.", "The cut leaves half of one plane on each side, and a face that ends in a whole plane can have very different values.", "The cut breaks 18.4 B–As (2.05 Å) bonds per nm², for the two new faces together.", "The slab is bare and stoichiometric. A learned potential (PET-OMat) chose its cut and starting positions, from which r²SCAN relaxed it, with its middle held. A reconstruction may have been missed.", "The remaining notes are on the crystal's structure and ground state.", "The gap in r²SCAN is typically 20 to 30% too narrow, by our tests."], "caution": "Some of these results are doubtful; see the notes after them.", "structure": {"cell": {"a": 3.293, "c": 4.661}, "sites": [["B", "2g", 0, 0.5, 0.2624], ["As", "1a", 0, 0, 0], ["P", "1c", 0.5, 0.5, 0.5]], "relaxed_in": "r²SCAN", "starting_structure": "a calculated one from the Alexandria database", "slab": {"atoms": 40, "thickness_A": 23.3, "surface_cell": {"a": 4.66, "b": 4.66, "gamma": 90.0}}}, "values": {"surface_energy_J_per_m2": 2.78, "ionisation_energy_eV": 5.53, "electron_affinity_eV": 4.24, "ionisation_energy_hse06_eV": 5.74, "electron_affinity_hse06_eV": 3.94, "work_function_eV": 5.19, "gap_at_face_eV": 0.0, "tensile_surface_stress_averaged_over_directions_N_per_m": 2.5, "outer_atoms_move_out_from_slab_middle_A": {"As": 0.28}}, "ground_state": {"method": "r²SCAN", "program": "dft", "energy_above_hull_meV_per_atom": 29, "magnetic_order": "none"}, "notes_on_the_results": {"notes": ["The face has states of its own at the Fermi level. Moments or a larger reconstruction could open a gap and lower the energy.", "HSE06 was run on a mesh that is coarse for a slab with no gap, so its band edges are less sure.", "The final run, on a finer mesh than the relaxation's, leaves forces of up to 0.12 eV/Å, so the moves are rough.", "Another cut of this face, which the learned potential puts about as low or lower, wasn't calculated to the end or failed a check."]}, "run_times": {"this_property": ["The learned potential PET-OMat, first guess at the structure, which DFT may not use (4 atoms): 6 s on 4 vCPUs (AMD EPYC).", "The learned potential PET-OMat, screening and relaxations of candidate slabs, 4 runs (at most 128 atoms): from 38 s (1 face) to 3.7 min (12 faces) on 16 vCPUs (AMD EPYC), summing to 6.3 min.", "r²SCAN single point, 15 runs: from 8 s (20 atoms, 63 k-points, cell with vacuum) to 97 s (64 atoms, 85 k-points, cell with vacuum) on 16 vCPUs, summing to 7.5 min.", "r²SCAN single point, 15 runs: from 4 s (4 atoms, 280 k-points) to 29 s (8 atoms, 2,125 k-points) on 4 vCPUs (AMD EPYC), summing to 3.1 min.", "r²SCAN relaxation in a fixed cell, 5 runs (cell with vacuum): from 7 s (20 atoms, 20 k-points, 5 steps) to 32 s (80 atoms, 15 k-points, 4 steps) on 16 vCPUs, summing to 92 s.", "r²SCAN relaxation in a fixed cell (24 atoms, 16 k-points, cell with vacuum, 6 steps): 18 s on 4 vCPUs (AMD EPYC).", "r²SCAN single point with band energies, 2 runs (cell with vacuum): 18 s (28 atoms, 63 k-points, bands at 37 k-points) and 56 s (80 atoms, 28 k-points, bands at 18 k-points) on 16 vCPUs (AMD EPYC).", "r²SCAN single point with band energies, 2 runs (4 atoms, bands at 1 k-point): 3 s (256 k-points) and 3 s (245 k-points) on 4 vCPUs (AMD EPYC).", "HSE06 single point with band energies (4 atoms, 256 k-points, bands at 3 k-points): 9 s on 16 vCPUs (AMD EPYC).", "HSE06 single point, 3 runs (cell with vacuum): from 16 s (20 atoms, 20 k-points) to 68 s (56 atoms, 8 k-points) on 16 vCPUs (AMD EPYC), summing to 1.8 min.", "Together these used 5.2 vCPU-hours.", "These runs were for 7 cuts of its faces together."]}}